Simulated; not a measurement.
{"step": "HI* → H* + I*", "covered_by": "CO*, 8 in the cell, or 7.8 a nm²", "face": "Ir(111)", "about": "Part of a network of reactions for the thermal atomic layer deposition of Ir on itself. The slab was cut from the crystal at rev-vdW-DF2's lattice (a = 3.859 Å), and is 11.1 Å thick, with its lowest 67% of atoms held. In rev-vdW-DF2's tests of this slab with Cl, CO and an adatom, a finer k-mesh than the energies' moved an energy of adsorption by up to 0.02 eV (1.0%), a wider cell (where the site was the same) by 0.05 eV (2.3%), and more held layers by 0.06 eV (2.9%), where the percentages are of those energies' mean size.", "method": "Plane-wave PAW DFT in our DFT code. rev-vdW-DF2 made the structures and vibrations, from starts that learned potentials proposed, and r²SCAN+rVV10, optB88-vdW and RPBE are single points on those structures. optB88-vdW is close kin to rev-vdW-DF2, so their agreement shows little. RPBE has no dispersion, so it binds large fragments too weakly, to the slab and to each other. A star marks what is adsorbed. Energies are electronic, with no zero-point energy unless they say so. PET-MAD ran with D3 dispersion. The slab is Ir96, with its lowest 64 atoms held, in a cell of 1.03 nm² by 27.5 Å, with a dipole correction. Its k-mesh is 2×2 shifted for structures and 3×3 shifted for energies, which are extrapolated from a Gaussian smearing of 0.2 eV. Each energy had a search for lower electronic states. rev-vdW-DF2's also tested for a magnet, and the other methods have spin only where it found one. In a bond or a structure the slab's atoms are marked (s) and the layer's (l), and z is from the slab's highest atom under the layer alone. Atoms count as bonded within 1.22 times the sum of their covalent radii plus 0.1 Å, and hollows of different stacking aren't told apart. Wavenumbers are with the slab held still, so by the reduced mass the stretch of a bond to one of its atoms is too low, by up to about half where that atom is much the lighter. The layer is held still too, so the stretch of a heavy atom's bond to one of its light atoms can be several times too low. The layer's copies are spectators, and whatever the equation names is added to them. Every structure has that same count, which stay whole on the slab but are arranged anew, and its energy is taken against the layer alone, as its own search arranged it, which needn't be the lowest way. What is added can squeeze the spectators into the rest of a small cell, which can cost more than on a wide face at this coverage. Only a metal atom that is added, bare or in a complex, may bond to spectators, and not if one of its ligands is their like. Any other bond to one counts as another species, and so as another step. Whether such a layer would form, or last at a process's temperature, isn't tested here. Each reactant and product is at its lowest found, in a cell of its own with the whole layer.", "the_layer_alone_in_rev-vdW-DF2": {"copies_by_their_bonds": {"C to 1 Ir": 8}}, "search": "The learned potential PET-MAD began 18 scans and 40 guesses with the bonds half made, tried tops in 80 further arrangements of the spectators, and refined the lowest. DFT tried 3 of its lowest paths, and a lower one may exist. Moves between sites, of the spectators too, are taken to be faster than the step.", "known_errors": ["Against 15 barriers of small molecules on Ru, Rh, Ir and NiAl, derived from measurements (three are those of functionals that match molecular beams, one of them RPBE), the mean absolute error was 0.41 eV (46% of the mean size) in rev-vdW-DF2, 0.50 (55%) in r²SCAN+rVV10, 0.35 (39%) in optB88-vdW and 0.16 (18%) in RPBE. On average rev-vdW-DF2 put the 7 from the gas 0.56 eV (77%) too low, the 5 splittings on the surface 0.29 eV (31%) too low and the 3 recombinations 0.28 eV (22%) too high. In rev-vdW-DF2, 29 differences between them of over 0.2 eV (0.87 on average) were 58% off, and 86% had the right sign. So rev-vdW-DF2 missed our pass mark (0.2 eV and 25%, with differences under 50% off and 85% right in sign). RPBE met it. Trends between faces are barely tested. No measured case had a halogen, a precursor or a large ligand, or was on Mo or a silicide.", "That check is of clean faces. Among spectators only two values were checked, water's binding among O on Ru and CO's barrier to burning among O on Rh (with 0.44 of a layer, against the measured 0.5), and the mean absolute error was 0.18 eV (20% of the mean size) in rev-vdW-DF2, 0.33 (37%) in r²SCAN+rVV10, 0.18 (21%) in optB88-vdW and 0.27 (30%) in RPBE. These are too few for a pass.", "A lower arrangement may exist. A fragment that is no step's reactant has seldom had such a start.", "Of 161 random states and tops on covered faces, a search twice as long from another seed found one lower by over 0.1 eV for 29 (18%), by 1.12 eV at most, and only a higher one for 25. It found one for 1 of the 2 that had none.", "In 14 random cases with no spin in the narrower cells, VASP's r²SCAN+rVV10 gave the saddles' heights over their two ends within 0.008 eV of this program's on average (1.0% of their mean size), and 0.04 eV at worst."], "outcome": "The top is a saddle that was converged on DFT's forces, with a negative curvature along its mode. DFT relaxations from its two sides gave the structures before and after it. Those could stop at 0.05 eV/Å, so either may be a shelf and no true minimum. The saddle's mode hardly changes the reacting I–H distance, so it's mainly another motion, such as a turn, a slide or an approach to the slab.", "top_above_the_reactants_eV": {"covered": {"rev-vdW-DF2": 0.05, "r²SCAN+rVV10": 0.03, "optB88-vdW": 0.1, "RPBE": 0.15, "range": "0.12 eV, of values near zero (0.07 eV without RPBE)"}}, "top_above_the_free_molecule_eV": {"covered": {"rev-vdW-DF2": -0.29, "r²SCAN+rVV10": -0.47, "optB88-vdW": -0.25, "RPBE": 0.86, "range": "1.33 eV, 284% of their mean size (0.22 eV without RPBE)", "signs": "differ, but only by RPBE's"}}, "top_above_the_products_eV": {"covered": {"rev-vdW-DF2": 1.68, "r²SCAN+rVV10": 1.88, "optB88-vdW": 1.66, "RPBE": 1.63, "range": "0.25 eV, 15% of their mean size (0.22 eV without RPBE)"}}, "reaction_energy_eV": {"covered": {"rev-vdW-DF2": -1.63, "r²SCAN+rVV10": -1.85, "optB88-vdW": -1.56, "RPBE": -1.48, "range": "0.37 eV, 23% of their mean size (0.29 eV without RPBE)", "signs": "agree"}, "clean": {"rev-vdW-DF2": -1.79, "r²SCAN+rVV10": -2.01, "optB88-vdW": -1.71, "RPBE": -1.63}}, "rates": {"about": "By transition-state theory, at kT/h over the highest in free energy of the top and the two sides, with no tunnelling, diffusion or count of equivalent paths. Where two fragments meet, a constant is per site, and is to be multiplied by both coverages. The adsorbate's atoms vibrate harmonically on a rigid slab, with imaginary modes and those under 50 cm⁻¹ raised to that, which understates the entropy of what is loosely bound. They leave out the layer's own vibrations and the entropy of its arrangements.", "°C": [200, 300, 400], "forward": {"rev-vdW-DF2_zero_point_change_to_the_top_eV": -0.02, "rev-vdW-DF2_prefactor_over_the_top_at_300_°C_per_s": "3.2e+12", "log10_rate_constant_per_s": {"rev-vdW-DF2": [12.2, 12.3, 12.3], "r²SCAN+rVV10": [12.4, 12.5, 12.5], "optB88-vdW": [11.7, 11.9, 12.0], "RPBE": [11.2, 11.4, 11.6], "range": [1.2, 1.1, 0.9], "range_without_RPBE": [0.7, 0.6, 0.5]}}, "backward": {"rev-vdW-DF2_zero_point_change_to_the_top_eV": -0.07, "rev-vdW-DF2_prefactor_over_the_top_at_300_°C_per_s": "2.0e+13", "log10_rate_constant_per_s": {"rev-vdW-DF2": [-3.9, -0.9, 1.3], "r²SCAN+rVV10": [-6.0, -2.6, -0.2], "optB88-vdW": [-3.6, -0.6, 1.5], "RPBE": [-3.3, -0.4, 1.7], "range": [2.7, 2.2, 1.9], "range_without_RPBE": [2.4, 2.0, 1.7]}}, "from_the_gas": {"about": "Of an ideal gas that is trapped at every collision, and then either leaves or takes this step, on 15 sites a nm². It assumes a free way to where the path begins, which may be a ready hole in the layer, so the real chance may be orders of magnitude lower.", "collisions_per_site_and_s_at_10_Pa": [7100.0, 6500.0, 6000.0], "log10_chance_per_collision_if_the_way_in_is_free": {"rev-vdW-DF2": [-0.1, -0.2, -0.4], "r²SCAN+rVV10": [0.0, 0.0, 0.0], "optB88-vdW": [-0.2, -0.4, -0.6], "RPBE": [-11.6, -9.9, -8.7], "range": [11.6, 9.9, 8.7], "range_without_RPBE": [0.2, 0.4, 0.6]}}}, "in_rev-vdW-DF2": {"apart": {"HI*": "I to 1 Ir", "H*": "H to 1 Ir", "I*": "I to 3 Ir"}, "along_the_path": {"before": {"eV_against_the_top_on_the_structures_mesh": -0.04, "parting_I1–H2_Å": 1.67, "bonded": "I to 2 Ir"}, "top": {"eV_against_the_top_on_the_structures_mesh": 0.0, "parting_I1–H2_Å": 1.69, "bonded": "I to 2 Ir"}, "after": {"eV_against_the_top_on_the_structures_mesh": -1.48, "parting_I1–H2_Å": 3.05, "bonded": "I to 3 Ir; H to 1 Ir"}}, "at_the_top": {"bonds_to_the_slab_Å": {"I1–Ir(s)": [2.75, 2.87]}, "own_bonds_Å": {"I1–H2": 1.69}, "bader_charge_e": 0.35, "bader_charges_e": {"I1": 0.36, "H2": -0.02}, "work_function_eV": {"the_layer_alone": 6.23, "with_it": 5.76}, "wavenumbers_cm-1": "392i 50 62 87 406 1752", "to_the_nearest_spectators_Å": ["H2–O(l) 2.78", "I1–O(l) 3.52", "I1–C(l) 3.58"], "structure_Å": "I1 0.00 0.00 2.23; H2 0.06 1.69 2.32; Ir(s) 1.23 0.07 -0.23; Ir(s) -1.47 0.07 -0.23; O(l) 1.33 4.09 2.92; O(l) 3.45 0.07 2.95; C(l) -2.53 -2.49 1.79"}}, "notes": ["In RPBE the reactant lies above the free molecule at this structure, so barriers and rates from that state mean little there."], "doubts": ["The barrier to getting through the layer from the gas has no estimate here, and may be what limits this step.", "Some of these results are doubtful; see the notes after them."], "notes_on_the_results": {"doubts": ["In rev-vdW-DF2 2 of 6 starts of HI* didn't stay as they were. The lowest of those became H* + I*, 1.33 eV below the given state, which may be short-lived.", "In rev-vdW-DF2 2 of 4 starts of HI* on the clean face didn't stay as they were. The lowest of those became H* + I*, 1.78 eV below the given state, which may be short-lived."]}, "run_times": ["a search for a fragment's layers with the learned potential PET-MAD (136 atoms): 3,047 s on 16 vCPUs (AMD EPYC).", "anneals by molecular dynamics, and relaxations with a learned potential, and not DFT (112 atoms): 83 s on one shared H100.", "relaxations with a learned potential, and not DFT (112 atoms): 2 s on one shared H100.", "rev-vdW-DF2 relaxation of a slab in our DFT code, 5 runs (112 atoms): 79 to 87 s each on 16 vCPUs (AMD EPYC).", "rev-vdW-DF2 single point on a slab in our DFT code, with a search for lower electronic states, 3 runs (112 to 114 atoms): 47 to 628 s each on 16 vCPUs (AMD EPYC).", "a search for a fragment's poses with the learned potential PET-MAD (98 atoms): 182 s on 16 vCPUs (AMD EPYC).", "a search for a fragment's poses among spectators with the learned potential PET-MAD (114 atoms): 282 s on 16 vCPUs (AMD EPYC).", "a search for a step's saddles with the learned potential PET-MAD (114 atoms): 1,776 s on 16 vCPUs (AMD EPYC).", "rev-vdW-DF2 search for a saddle and its ends in our DFT code, with the learned potential PET-MAD choosing the steps (114 atoms): 1,246 s on 16 vCPUs (AMD EPYC).", "r²SCAN+rVV10 single point on a slab in our DFT code, with a search for lower electronic states, 2 runs (112 to 114 atoms): 358 to 476 s each on 16 vCPUs (AMD EPYC).", "optB88-vdW single point on a slab in our DFT code, with a search for lower electronic states, 2 runs (112 to 114 atoms): 72 to 187 s each on 16 vCPUs (AMD EPYC, Intel Xeon).", "RPBE single point on a slab in our DFT code, with a search for lower electronic states, 2 runs (112 to 114 atoms): 49 to 101 s each on 16 vCPUs (AMD EPYC, Intel Xeon).", "rev-vdW-DF2 force constants of an adsorbate by finite differences in our DFT code (114 atoms): 1,131 s on 16 vCPUs (Intel Xeon)."]}